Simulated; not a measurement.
{"formula": "Ti3Ga", "space_group": "Pmmn", "property": "orbital make-up of the electronic states", "method": {"name": "r²SCAN, with Löwdin's projections of the states", "program": "our DFT code", "known_error": "In our tests on 61 crystals, our DFT code and VASP agreed within 0.05 eV on a centre and 1 point on a share nine times in ten, but another choice of orbitals often changes a share by 10 to 60% of itself, and typically moves a centre by 0.1 eV, or by 0.3 for an early metal's d and 0.7 for a metal's p."}, "notes": ["Our DFT code projects the states on free atoms' orbitals, made orthogonal by Löwdin's method, and our own script averages over energy, so counts and shares are approximate.", "A shell's centre is the mean energy of the middle 80% of its filled states, over all its element's atoms, and its marks are the means around their 10% and 90% points. Its count includes its share of the bonds, so a formally empty shell has one too.", "Energies are from the Fermi level, and states are counted down to −17 eV. A shell may have gaps between its marks, so its centre is a mean and needn't be a level. Weight in a distant band can pull a mark far out, and the centre too.", "Densities of states are of both spins, and are converged to about 5%, except beside narrow peaks and in dips. Those at the Fermi level are averaged over about 0.1 eV, so beside a steep edge they take in its tail.", "The rest of the states lies in shells that aren't named, such as most elements' outer s, or in no orbital, as between the atoms. Most metals' empty p shells aren't projected on, so their neighbours' counts and shares take in part of that weight."], "caution": "The crystal's structure or ground state is in some doubt; see the notes after the results.", "values": {"filled_shells": {"Ti 3d": {"electrons_per_atom": 2.9, "centre_eV": -1.3, "lower_mark_eV": -3.3, "upper_mark_eV": -0.3}, "Ga 4s": {"electrons_per_atom": 1.2, "centre_eV": -6.92, "lower_mark_eV": -8.0, "upper_mark_eV": -4.3}, "Ga 4p": {"electrons_per_atom": 2.8, "centre_eV": -2.54, "lower_mark_eV": -4.2, "upper_mark_eV": -0.9}}, "states_at_the_fermi_level_per_eV_per_atom": 0.67, "mean_states_per_eV_per_atom_in_ranges_from_the_fermi_level": {"−1.5 to 0 eV": 1.12, "−0.3 to 0 eV": 0.72, "0 to 0.3 eV": 0.81, "0 to 1.5 eV": 1.1}, "shares_at_the_fermi_level_percent": {"Ti 3d": 89, "Ga 4p": 6, "the rest": 5}, "states_at_the_fermi_level_per_eV_per_atom_of_its_element": {"Ti 3d": 0.79, "Ga 4s": 0.007, "Ga 4p": 0.15}}, "structure": {"origin_choice": 2, "cell": {"a": 4.63, "b": 5.472, "c": 5.135}, "sites": [["Ti", "2a", 0.25, 0.25, 0.1333], ["Ti", "4e", 0.25, 0.0039, 0.6475], ["Ga", "2b", 0.25, 0.75, 0.1639]], "relaxed_in": "r²SCAN", "starting_structure": "a calculated one from the Open Quantum Materials Database"}, "ground_state": {"method": "r²SCAN", "program": "our DFT code", "energy_above_hull_meV_per_atom": 3, "magnetic_order": "antiferromagnetic"}, "notes_on_the_results": {"notes": ["Within 1.5 eV of the Fermi level the density of states, per eV and atom and averaged over about 0.1 eV, is highest (1.38) at −1.30 eV. It stays above half of that from −1.48 to −0.18 eV. Within 1.5 eV of the Fermi level it is lowest (0.62) at −0.05 eV.", "The remaining notes are on the crystal's structure and ground state.", "DFT often gives a metal weak moments that the real one lacks, so this one's may not be real."]}, "run_times": {"this_property": ["Our DFT code, r²SCAN single point with density of states (16 atoms, 175 k-points, 1,300-point k-mesh for the density of states, spin-polarised): 2.3 min on 16 vCPUs (Intel Xeon)."]}}